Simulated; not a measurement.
{"property": "capture of carriers at a defect's level", "host": "monoclinic HfO₂", "formula": "HfO2", "space_group": "P2_1/c", "defect": "Ba on a site of Hf next to S on a site of O", "symbol": "Ba_Hf–S_O", "level": "(+3/+2)", "lies_on": "site 2 of O's 2 kinds (3 Hf at a mean 2.08 Å in the crystal)", "series": ["Capture at the levels of Ba_Hf–S_O in monoclinic HfO₂", "Capture at the (+3/+2) level of Ba_Hf in monoclinic HfO₂, alone and with a neighbouring defect", "Capture at the (+3/+2) level of S_O in monoclinic HfO₂, alone and with a neighbouring defect"], "method": "Every value is calculated by DFT, and not measured, in our plane-wave PAW DFT code. Each is under its method's name: the screened hybrid HSE06; DD-r²SCAN, which is r²SCAN with a share of 1/ε∞ = 0.22 of unscreened exact exchange; the middle-range hybrid HISS; or plain r²SCAN, whose gap is too narrow. The cell has 144 sites, on r²SCAN's lattice, with one mean-value k-point and smooth cutoffs centred on 510 eV (HSE06 and HISS) and 540 eV (DD-r²SCAN and r²SCAN). Each charge's start came from a search of many sites, shapes and spins in r²SCAN and HSE06, on an earlier build. HSE06 relaxed those starts. To find two states that a downhill path joins, one charge's structure is then given the other charge and relaxed. Each method relaxed both states at those spins, and followed each along the line through the minima, with closed shells kept unpolarised. Lower electronic states were searched for at both minima's structures, and not at the other points. The points take a looser SCF tolerance than the default, which moved a test's energy by under 0.2 meV. Where the carrier leaves its orbital on the defect, the difference of the two curves is extended as a straight line. Levels have Kumagai and Oba's correction (Phys. Rev. B 89, 195205), and count from that method's own band edges. The ions beyond the cell are added, as a second vibration that a point charge displaces, to the relaxation energies, Huang–Rhys factors, light, barriers and cross-sections. Cross-sections follow Alkauskas, Yan and Van de Walle (Phys. Rev. B 90, 075202), on each method's anharmonic curves. All take HSE06's electron–phonon coupling with the bands within 26 meV of the edge, uncorrected for the cell's charge, and a point charge's Sommerfeld factor at HSE06's harmonic mean mass. That analysis is by our own code. There is no spin–orbit coupling, dispersion term, vibrational entropy or narrowing of the gap by vibrations.", "lab_check": {"result": "This kind missed most of the marks that were set before it was compared with measurements. Only its levels passed. The figures are HSE06's, mostly for Si, Ge and GaN, and no gate oxide or silicon nitride was checked.", "levels": "Passed in HSE06 and DD-r²SCAN, and missed in the other two. 55 of 57 were found, and missed by 0.13 eV on average (10% of the gap), and by up to 0.67. DD-r²SCAN's missed by 0.13, HISS's by 0.18 and r²SCAN's by 0.28. Differences within a host missed by 0.14 eV, which is 90% of their mean size, though those over 0.2 eV had the right sign in 93% of pairs. The only three in oxides (Ga₂O₃ and ZnO) were all about 0.4 eV too shallow (34 to 71% of their depth). HSE06's gaps of GaN and AlN are 8% too narrow, and the other hybrids' 5 to 16% too wide. Oxides' gaps may be further off.", "relaxation_energies": "Missed. 20 were too large by 0.17 eV on average (53% of the measured mean), as an offset and not a factor, and the other hybrids' were larger still. In GaN about 0.07 eV of that comes from how the measured ones are defined. Changes within a host were good to 28%, and those over 0.1 eV had the right sign in 96% of pairs. Ten phonon energies were 37% too low, largely as they leave out the ions beyond the cell.", "light": "Missed. All 16 energies were too low, by 0.45 eV on average (17%; DD-r²SCAN's missed by 12% and HISS's by 11%) and by up to 1.3 in ZnO, though changes over 0.2 eV within a host all had the right sign. Ten widths in GaN were within 11% on average, but their order was unreliable.", "cross_sections": "Missed badly. 30 of 44 got a value. The 16 that release under three times their relaxation energy were off by a median factor of 10, and by up to 10⁵. The other 14 were off by a median factor of about 6,000, and by up to 10¹⁰ or more, nearly all too low, as were all 7 at attractive centres.", "barriers": "Missed. The cross-sections' own had a value for only 11, which missed by 0.02 eV on average, or as much as their size. Of the 16 classical barriers on the curves, 8 were under 0.1 eV, and the rest were 0.12 to 2.3 eV. So a high barrier or a small cross-section here doesn't show that the real capture is slow."}, "known_error": "A random sample, of 69 levels of 25 defects, was repeated in HSE06 in a cell about twice as large, at one k-point. In gaps over 2 eV the levels moved by 0.3% of the gap on average, the relaxation energies by 1.5% of their mean and the barriers by 5% of theirs. In narrower gaps those were 1.3%, 7% and 27%, the last mostly in a few cases. Cross-sections typically moved under twofold, but at worst by over 10⁵ (in Ge). By the later, fuller set of those repeats, about one in nine distances between the minima, and one in seven Huang–Rhys factors, moved by 10% or more. Searching 26 crossings in all coordinates changed their barriers by about 20% of their mean, and lowered 5 by over 0.1 eV. In a small cell, VASP's HSE06 repeated 172 sums of the two relaxation energies to 0.3% of their mean in the wider gaps, and to 0.5% in the narrower. In one more it ended in another electronic state, and was 55% higher. A barrier that rests on an extended curve is rough. Searching 61 defects again, with three times the random moves, found a lower state at 7 of their 183 stable charges (4%).", "definitions": "Q is the mass-weighted distance along the straight line from the higher charge's minimum (x = 0) to the lower's (x = 1). A charge's relaxation energy is its energy at the other's structure above its own minimum. Its phonon energy is from the cell's curvature along Q about that minimum, and its Huang–Rhys factor counts the phonons in its relaxation. A barrier on the curves is the least classical energy at which the two states meet, with the carrier at its band's edge. Tunnelling or a crossing off the line can make a real activation energy far lower, and a repulsive centre's field adds to it. Marcus's is (released − λ)²/4λ, for the mean relaxation energy λ, where the two are within twofold. A capture is inverted if it releases more than the final charge's relaxation energy. Light's energies are vertical ones, between the level and that band's edge. They're given where they lie in the gap and both charges keep the carrier on the defect, and don't show that it glows. A width is at half height, for a Gaussian. It takes one vibration along the line for all those in the cell, and so is narrower than they would give wherever soft and stiff ones both take part. A cross-section is for direct capture by many phonons alone, into one final structure, and is the coefficient over √(3kT/m), with the density-of-states mass. It leaves out capture through excited or hydrogen-like states, other vibrations, Auger capture and light, so a real one can be far larger. The carrier is taken to be in its band, though many oxides trap holes by themselves. A host's atom between the sites, with an empty site beside it, has sometimes just swung aside by about 1 Å, with its bonds whole. A small v is a vacancy.", "notes_with_values_in_HSE06_unless_they_name_another_method": ["In this host HSE06 traps a hole with no defect, about 0.11 eV from its band's edge. So a defect binds one only by as much as its level is deeper than that.", "Some of these results are doubtful; see the notes after them."], "band_gap_eV": {"HSE06": 5.72, "DD-r²SCAN": 6.58, "HISS": 6.58, "r²SCAN": 4.59}, "level_above_valence_band_eV": {"HSE06": 1.04, "DD-r²SCAN": 1.49, "HISS": 1.5, "r²SCAN": 0.4}, "distance_between_the_minima_u½Å": {"HSE06": 2.61, "DD-r²SCAN": 2.69, "HISS": 2.74, "r²SCAN": 2.44}, "longest_move_of_an_atom_Å": {"HSE06": 0.23, "DD-r²SCAN": 0.24, "HISS": 0.26, "r²SCAN": 0.19}, "part_of_each_relaxation_energy_from_ions_beyond_the_cell_eV": 0.28, "states": [{"charge": 3, "net_spin_μB": 1, "structure_in_HSE06": "One S lies between the sites, with 2 O at 1.57 to 1.59 Å, 3 Hf at 2.50 to 3.16 Å and 1 Ba at 3.12 Å. One Ba lies 0.85 Å from a 7-fold site of Hf, with 9 O at 2.29 to 3.13 Å and 1 S at 3.12 Å. A 3-fold site of O is empty, 3.43 Å from the S and 1.32 Å from the Ba. Those two atoms are 3.12 Å apart.", "relaxation_is_a_rough_one_from_an_extended_curve_in": "r²SCAN", "relaxation_energy_eV": {"HSE06": 1.12, "DD-r²SCAN": 1.19, "HISS": 1.26, "r²SCAN": 0.96}, "phonon_energy_meV": {"HSE06": 34, "DD-r²SCAN": 34, "HISS": 35, "r²SCAN": 32}, "Huang_Rhys_factor": {"HSE06": 28.0, "DD-r²SCAN": 30.0, "HISS": 32.0, "r²SCAN": 24.0}}, {"charge": 2, "net_spin_μB": 0, "structure_in_HSE06": "One S lies between the sites, with 2 O at 1.62 to 1.63 Å, 3 Hf at 2.47 to 3.09 Å and 1 Ba at 3.12 Å. One Ba lies 0.82 Å from a 7-fold site of Hf, with 9 O at 2.30 to 3.17 Å and 1 S at 3.12 Å. A 3-fold site of O is empty, 3.40 Å from the S and 1.35 Å from the Ba. Those two atoms are 3.12 Å apart.", "relaxation_energy_eV": {"HSE06": 1.49, "DD-r²SCAN": 1.59, "HISS": 1.7, "r²SCAN": 1.29}, "phonon_energy_meV": {"HSE06": 39, "DD-r²SCAN": 39, "HISS": 40, "r²SCAN": 38}, "Huang_Rhys_factor": {"HSE06": 35.0, "DD-r²SCAN": 37.0, "HISS": 39.0, "r²SCAN": 30.0}}], "electron_capture": {"reaction": "Ba_Hf–S_O(+3) + e⁻ → Ba_Hf–S_O(+2)", "centre": "attractive", "energy_released_eV": {"HSE06": 4.68, "DD-r²SCAN": 5.09, "HISS": 5.08, "r²SCAN": 4.19}, "barrier_rests_on_an_extended_curve_in": "HSE06, DD-r²SCAN, HISS and r²SCAN", "Marcus's_barrier_eV": {"HSE06": 2.18, "DD-r²SCAN": 2.45, "HISS": 2.18, "r²SCAN": 2.08}, "emitted_light_eV": {"HSE06": 3.19, "DD-r²SCAN": 3.5, "HISS": 3.38, "r²SCAN": 2.9}, "its_width_at_0_K_eV": {"HSE06": 0.65, "DD-r²SCAN": 0.67, "HISS": 0.7, "r²SCAN": 0.61}, "absorbed_light_that_frees_the_carrier_eV": {"DD-r²SCAN": 6.28, "HISS": 6.34}, "doubts_on_the_cross_section": "In HSE06 the capture releases over three times its relaxation energy, where one vibration gives far too little, and other routes usually take over. An attractive centre often captures much faster through its hydrogen-like states.", "direct_multiphonon_cross_section_at_300_K_cm²": {"HSE06": "under 1e-24", "DD-r²SCAN": "under 1e-24", "HISS": "under 1e-24", "r²SCAN": "under 1e-24"}, "in_HSE06": {"coupling_eV_per_u½Å": 0.0036, "coupling_taken_at": "Ba_Hf–S_O(+2)", "Sommerfeld_factor_at_300_K": 31.0}}, "hole_capture": {"reaction": "Ba_Hf–S_O(+2) + h⁺ → Ba_Hf–S_O(+3)", "centre": "repulsive", "energy_released_eV": {"HSE06": 1.04, "DD-r²SCAN": 1.49, "HISS": 1.5, "r²SCAN": 0.4}, "barrier_on_the_curves_eV": {"HSE06": 0.0, "DD-r²SCAN": 0.03, "HISS": 0.02}, "Marcus's_barrier_eV": {"HSE06": 0.01, "DD-r²SCAN": 0.0, "HISS": 0.0, "r²SCAN": 0.12}, "emitted_light_eV": {"DD-r²SCAN": 0.3, "HISS": 0.23}, "absorbed_light_that_frees_the_carrier_eV": {"HSE06": 2.53, "DD-r²SCAN": 3.08, "HISS": 3.2, "r²SCAN": 1.69}, "doubts_on_the_cross_section": "The coupling along the line is very weak, as it is where symmetry forbids it, so other vibrations, or a band just past the edge, may carry the capture. A point charge overstates the repulsion of so heavy or weakly screened a carrier.", "direct_multiphonon_cross_section_at_300_K_cm²": {"HSE06": 1.5e-22, "DD-r²SCAN": 9e-23, "HISS": 1.2e-22, "r²SCAN": 3.7e-24}, "its_range_among_the_hybrids_in_decades": 0.2, "in_HSE06": {"coupling_eV_per_u½Å": 0.0009, "coupling_taken_at": "Ba_Hf–S_O(+3)", "Sommerfeld_factor_at_300_K": 6.9e-06, "coefficient_at_300_K_cm³_per_s": 9.8e-16, "cross_section_cm²": {"150 K": 4.6e-24, "450 K": 7e-22}, "its_activation_energy_near_300_K_eV": 0.11}}, "agreement_between_methods": {"the_level_lies": {"in the gap's lower half": "HSE06, DD-r²SCAN, HISS and r²SCAN"}, "the_lower_barrier_on_the_curves_is": {"the hole's": "HSE06, DD-r²SCAN, HISS and r²SCAN"}, "the_electron's_capture_is": {"inverted": "HSE06, DD-r²SCAN, HISS and r²SCAN"}, "the_hole's_capture_is": {"not inverted": "HSE06 and r²SCAN", "inverted": "DD-r²SCAN and HISS"}, "range_of_λ_among_the_hybrids_as_percent_of_its_mean": 13}, "atoms_in_HSE06": {"orbital_that_takes_the_carrier": "By Löwdin's projections at x = 0.5 and one k-point, which can make like atoms differ, it has 39% on S1 (mostly p), 15% on O3 (mostly p), 9% on O2 (mostly p) and 8% on O1 (mostly p), and 1% on the half of the atoms that is furthest from the defect.", "bonds_and_near_distances_that_change_most_Å_from_+3_to_+2": ["S1–O3 2.07 → 2.31", "Hf4–S1 2.619 → 2.466", "Hf6–O3 2.160 → 2.057", "Hf2–S1 3.393 → 3.295", "Hf5–S1 3.165 → 3.091", "Hf7–O1 2.384 → 2.315", "Hf6–S1 3.354 → 3.416"], "columns": "atom | place at x = 0, in Å from the defect's middle | move to x = 1, in Å | moments at x = 0 and 1, in μB | Bader charges likewise", "nearest_atoms": ["S1 | -0.03 -2.06 0.59 | 0.12 0.03 0.06 | 0.38 0.00 | 1.66 1.18", "Ba1 | -0.58 0.82 -0.49 | -0.01 -0.04 -0.01 | 0.01 0.00 | 1.57 1.56", "O1 | 0.16 -1.51 -0.86 | -0.06 -0.02 -0.03 | 0.09 0.00 | -1.36 -1.33", "O2 | -0.04 -0.74 1.48 | -0.03 0.06 0.05 | 0.11 0.00 | -1.34 -1.34", "O3 | 0.61 -3.90 -0.10 | 0.06 -0.20 -0.10 | 0.20 0.00 | -1.22 -1.32", "O4 | 2.63 1.73 0.69 | 0.01 0.03 0.01 | 0.00 0.00 | -1.42 -1.42", "O5 | 0.11 -3.14 2.55 | -0.02 -0.05 0.06 | 0.05 0.00 | -1.31 -1.32", "O6 | -1.98 1.85 -1.98 | 0.00 0.01 0.00 | 0.00 0.00 | -1.37 -1.38", "Hf1 | 1.95 3.00 -0.93 | 0.00 0.00 0.00 | 0.00 0.00 | 2.72 2.72", "Hf2 | 1.57 0.58 2.00 | 0.00 0.01 0.00 | 0.01 0.00 | 2.70 2.70", "Hf3 | -1.79 -2.10 2.36 | 0.04 0.00 -0.04 | 0.01 0.00 | 2.71 2.71", "O9 | 0.15 1.94 2.34 | 0.01 0.03 0.00 | 0.00 0.00 | -1.37 -1.38", "Hf4 | 2.09 -2.50 -0.89 | -0.09 0.00 0.05 | 0.03 0.00 | 2.72 2.70", "O10 | 2.45 -0.94 0.60 | 0.03 0.07 0.00 | 0.03 0.00 | -1.40 -1.40", "Hf5 | 1.36 -4.62 1.83 | -0.02 0.01 -0.03 | 0.01 0.00 | 2.78 2.77", "Hf6 | -1.19 -5.06 -0.36 | 0.05 0.01 -0.01 | 0.01 0.00 | 2.78 2.78", "Hf7 | -0.73 -2.04 -3.01 | 0.00 0.01 0.01 | 0.01 0.00 | 2.78 2.78", "O11 | 0.07 -6.47 -1.13 | -0.04 -0.09 0.01 | 0.01 0.00 | -1.34 -1.34"]}, "curves_in_HSE06": {"columns": "x | Q in u½Å | the cell's energy in eV above its own minimum, of Ba_Hf–S_O(+3) | of Ba_Hf–S_O(+2). Brackets mark a point that the curve leaves out, as one charge's electrons are changing their state there or before it, and a dash one that wasn't obtained.", "points": ["-1.67 | -4.35 | 2.542 | (6.896)", "-1.21 | -3.17 | 1.391 | (5.314)", "-0.80 | -2.08 | 0.603 | 3.726", "-0.40 | -1.03 | 0.146 | 2.312", "0.00 | 0.00 | 0.000 | 1.205", "0.25 | 0.65 | 0.056 | 0.681", "0.50 | 1.30 | 0.221 | 0.303", "0.75 | 1.95 | 0.485 | 0.076", "1.00 | 2.61 | 0.835 | 0.000", "1.34 | 3.49 | (1.405) | 0.138", "1.71 | 4.45 | (1.951) | 0.596", "2.09 | 5.45 | – | 1.393", "2.50 | 6.52 | – | 2.589"]}, "host_crystal": {"primitive_cell_Å": ["5.1136 0.0000 -0.0068", "0.0000 5.1816 0.0000", "-0.8647 0.0000 5.2237"], "supercell_matrix": [[-1, 2, -1], [1, 2, 1], [2, -1, -1]], "nearest_image_Å": 12.4, "means_over_directions_in_r²SCAN": {"optical_permittivity": 4.55, "static_permittivity": 17.6, "mean_longitudinal_optical_phonon_meV": 83}, "masses_of_one_band_and_valley_in_HSE06": {"electron": {"density_of_states": 1.6, "harmonic_mean": 1.3}, "hole": {"density_of_states": 3.1, "harmonic_mean": 2.7}}}, "notes_on_the_results": {"notes_with_values_in_HSE06_unless_they_name_another_method": ["In Ba_Hf–S_O(+3), S has left its site.", "Ba_Hf–S_O(+3) is never the lowest charge (a negative U), by at least 0.67 eV: +4 and +2 are equal at 1.71 eV from the valence band's edge.", "In Ba_Hf–S_O(+2), S has left its site."]}, "run_times": ["HSE06 relaxation and search for lower electronic states in our DFT code, 3 runs (144 atoms): 32 to 35 s each on one H100.", "HSE06 in our DFT code: both charges' relaxations, the points of both curves, and the searches for lower electronic states (144 atoms): 246 s on one H100.", "HSE06 relaxation of the perfect supercell, and band edges in the primitive cell, in our DFT code (144 atoms): 19 s on one H200.", "HSE06 electron–phonon couplings with the band edges in our DFT code (144 atoms): 165 s on one H100.", "DD-r²SCAN in our DFT code: both charges' relaxations, the points of both curves, and the searches for lower electronic states (144 atoms): 330 s on one H100.", "DD-r²SCAN relaxation of the perfect supercell, and band edges in the primitive cell, in our DFT code (144 atoms): 17 s on one H200.", "HISS in our DFT code: both charges' relaxations, the points of both curves, and the searches for lower electronic states (144 atoms): 328 s on one H100.", "HISS relaxation of the perfect supercell, and band edges in the primitive cell, in our DFT code (144 atoms): 49 s on one H200.", "r²SCAN in our DFT code: both charges' relaxations, the points of both curves, and the searches for lower electronic states (144 atoms): 2,281 s on 32 vCPUs (Intel Xeon Platinum 8259CL).", "r²SCAN relaxation of the perfect supercell, and band edges in the primitive cell, in our DFT code (144 atoms): 20 s on 32 vCPUs (AMD EPYC)."]}